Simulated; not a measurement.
{"step": "Ru(C2H5)Cp(CO)2* → Ru(cyclo[CCHCHCHCH])(C2H5)(CO)2* + H*", "covered_by": "O*, 8 in the cell, or 5.0 a nm²", "abbreviations": {"Cp": "cyclopentadienyl, C5H5"}, "face": "Ru(0001)", "about": "Part of a network of reactions for the thermal atomic layer deposition of Ru on itself. The slab was cut from the crystal at rev-vdW-DF2's lattice (a = 2.711, c = 4.276 Å), and is 6.4 Å thick, with its lowest 50% of atoms held. In rev-vdW-DF2's tests of this slab with Cl, CO and an adatom, a finer k-mesh than the energies' moved an energy of adsorption by up to 0.01 eV (0.5%), a wider cell (where the site was the same) by 0.01 eV (0.6%), and more held layers by 0.07 eV (3.3%), where the percentages are of those energies' mean size.", "method": "Plane-wave PAW DFT in our DFT code. rev-vdW-DF2 made the structures and vibrations, from starts that learned potentials proposed, and r²SCAN+rVV10, optB88-vdW and RPBE are single points on those structures. optB88-vdW is close kin to rev-vdW-DF2, so their agreement shows little. RPBE has no dispersion, so it binds large fragments too weakly, to the slab and to each other. A star marks what is adsorbed. Energies are electronic, with no zero-point energy unless they say so. PET-MAD ran with D3 dispersion. The slab is Ru100, with its lowest 50 atoms held, in a cell of 1.59 nm² by 25 Å, with a dipole correction. Its k-mesh is 2×2 shifted for structures and 3×3 shifted for energies, which are extrapolated from a Gaussian smearing of 0.2 eV. Each energy had a search for lower electronic states. rev-vdW-DF2's also tested for a magnet, and the other methods have spin only where it found one. In a bond or a structure the slab's atoms are marked (s) and the layer's (l), and z is from the slab's highest atom under the layer alone. Atoms count as bonded within 1.22 times the sum of their covalent radii plus 0.1 Å, and hollows of different stacking aren't told apart. Wavenumbers are with the slab held still, so by the reduced mass the stretch of a bond to one of its atoms is too low, by up to about half where that atom is much the lighter. The layer is held still too, so the stretch of a heavy atom's bond to one of its light atoms can be several times too low. The layer's copies are spectators, and whatever the equation names is added to them. Every structure has that same count, which stay whole on the slab but are arranged anew, and its energy is taken against the layer alone, as its own search arranged it, which needn't be the lowest way. What is added can squeeze the spectators into the rest of a small cell, which can cost more than on a wide face at this coverage. Only a metal atom that is added, bare or in a complex, may bond to spectators, and not if one of its ligands is their like. Any other bond to one counts as another species, and so as another step. Whether such a layer would form, or last at a process's temperature, isn't tested here. Each reactant and product is at its lowest found, in a cell of its own with the whole layer. But Ru(C2H5)Cp(CO)2* was sought by landing the free molecule, so a lower form may lie behind a barrier. A path may pass through such a form, and the values still count from the given one.", "the_layer_alone_in_rev-vdW-DF2": {"copies_by_their_bonds": {"O to 3 Ru": 8}}, "search": "The learned potential PET-MAD began 18 scans and 40 guesses with the bonds half made, tried tops in 64 further arrangements of the spectators, and refined the lowest. DFT tried 3 of its lowest paths, and a lower one may exist. Moves between sites, of the spectators too, are taken to be faster than the step.", "known_errors": ["Against 15 barriers of small molecules on Ru, Rh, Ir and NiAl, derived from measurements (three are those of functionals that match molecular beams, one of them RPBE), the mean absolute error was 0.41 eV (46% of the mean size) in rev-vdW-DF2, 0.50 (55%) in r²SCAN+rVV10, 0.35 (39%) in optB88-vdW and 0.16 (18%) in RPBE. On average rev-vdW-DF2 put the 7 from the gas 0.56 eV (77%) too low, the 5 splittings on the surface 0.29 eV (31%) too low and the 3 recombinations 0.28 eV (22%) too high. In rev-vdW-DF2, 29 differences between them of over 0.2 eV (0.87 on average) were 58% off, and 86% had the right sign. So rev-vdW-DF2 missed our pass mark (0.2 eV and 25%, with differences under 50% off and 85% right in sign). RPBE met it. Trends between faces are barely tested. No measured case had a halogen, a precursor or a large ligand, or was on Mo or a silicide.", "In all 26 whole reactions that were checked against tabulated enthalpies (of metal halides, carbonyls and RuO₄), all four methods put the way from the gaseous precursor to the film too far uphill, by a mean 1.6 to 1.9 eV a molecule (47% to 57% of the mean size). Their spread doesn't show this error, and how it's shared among the steps is unknown.", "That check is of clean faces. Among spectators only two values were checked, water's binding among O on Ru and CO's barrier to burning among O on Rh (with 0.44 of a layer, against the measured 0.5), and the mean absolute error was 0.18 eV (20% of the mean size) in rev-vdW-DF2, 0.33 (37%) in r²SCAN+rVV10, 0.18 (21%) in optB88-vdW and 0.27 (30%) in RPBE. These are too few for a pass.", "A lower arrangement may exist. A fragment that is no step's reactant has seldom had such a start.", "Of 161 random states and tops on covered faces, a search twice as long from another seed found one lower by over 0.1 eV for 29 (18%), by 1.12 eV at most, and only a higher one for 25. It found one for 1 of the 2 that had none.", "In 14 random cases with no spin in the narrower cells, VASP's r²SCAN+rVV10 gave the saddles' heights over their two ends within 0.008 eV of this program's on average (1.0% of their mean size), and 0.04 eV at worst."], "outcome": "The top is a saddle that was converged on DFT's forces, with a negative curvature along its mode. DFT relaxations from its two sides gave the structures before and after it. Those could stop at 0.05 eV/Å, so either may be a shelf and no true minimum.", "top_above_the_reactants_eV": {"covered": {"rev-vdW-DF2": 0.49, "r²SCAN+rVV10": 0.48, "optB88-vdW": 0.68, "RPBE": 0.72, "range": "0.24 eV, 41% of their mean size (0.20 eV without RPBE)"}, "clean": {"rev-vdW-DF2": 0.19, "r²SCAN+rVV10": 0.15, "optB88-vdW": 0.3, "RPBE": 0.49}}, "top_above_the_free_molecule_eV": {"covered": {"rev-vdW-DF2": -1.76, "r²SCAN+rVV10": -2.19, "optB88-vdW": -1.48, "RPBE": 1.03, "range": "3.22 eV, 199% of their mean size (0.71 eV without RPBE)", "signs": "differ, but only by RPBE's"}, "clean": {"rev-vdW-DF2": -2.62, "r²SCAN+rVV10": -3.17, "optB88-vdW": -2.34, "RPBE": 0.15}}, "rise_of_the_top_from_the_clean_face_eV": {"rev-vdW-DF2": 0.86, "r²SCAN+rVV10": 0.98, "optB88-vdW": 0.86, "RPBE": 0.89, "range": "0.12 eV, 13% of their mean size (0.12 eV without RPBE)", "signs": "agree"}, "entrance": "PET-MAD pressed the molecule through the layer onto the slab and lifted it off in several ways, and DFT relaxed only the highest point of the lowest one or two, with the height of its centre held and springs that keep its bonds from stretching far, which can raise it. A point whose layer then moved by over 0.8 Å is passed over, so the easiest way in may be lower. It lay 3.8 Å from the slab, and at -0.27 eV against the free molecule in rev-vdW-DF2. So no clear barrier over the gas was seen, but the potential may hide one further in.", "rates": {"about": "By transition-state theory, at kT/h over the highest in free energy of the top and the two sides, with no tunnelling, diffusion or count of equivalent paths. Where two fragments meet, a constant is per site, and is to be multiplied by both coverages. The adsorbate's atoms vibrate harmonically on a rigid slab, with imaginary modes and those under 50 cm⁻¹ raised to that, which understates the entropy of what is loosely bound. They leave out the layer's own vibrations and the entropy of its arrangements. The products apart have no energy here, so no rise to them is counted.", "°C": [200, 300, 400], "forward": {"rev-vdW-DF2_zero_point_change_to_the_top_eV": -0.17, "rev-vdW-DF2_prefactor_over_the_top_at_300_°C_per_s": "1.0e+12", "log10_rate_constant_per_s": {"rev-vdW-DF2": [8.5, 9.1, 9.6], "r²SCAN+rVV10": [8.7, 9.3, 9.7], "optB88-vdW": [6.5, 7.5, 8.2], "RPBE": [6.1, 7.2, 7.9], "range": [2.6, 2.1, 1.8], "range_without_RPBE": [2.2, 1.8, 1.5]}}, "from_the_gas": {"about": "Of an ideal gas that is trapped at every collision, and then either leaves or takes this step, on 15 sites a nm². It assumes a free way to where the path begins, which may be a ready hole in the layer, so the real chance may be orders of magnitude lower.", "collisions_per_site_and_s_at_10_Pa": [5100.0, 4600.0, 4300.0], "log10_chance_per_collision_if_the_way_in_is_free": {"rev-vdW-DF2": [0.0, 0.0, 0.0], "r²SCAN+rVV10": [0.0, 0.0, 0.0], "optB88-vdW": [0.0, 0.0, 0.0], "RPBE": [-16.9, -15.2, -13.9], "range": [16.9, 15.2, 13.9], "range_without_RPBE": [0.0, 0.0, 0.0]}}}, "in_rev-vdW-DF2": {"apart": {"Ru(C2H5)Cp(CO)2*": "Ru to 3 Ru; C to 3 Ru; O to 1 Ru; C to 1 Ru"}, "along_the_path": {"before": {"eV_against_the_top_on_the_structures_mesh": -0.35, "parting_C13–H14_Å": 1.1, "bonded": "Ru to 3 Ru; C to 3 Ru (×2); O to 1 Ru (×2)"}, "top": {"eV_against_the_top_on_the_structures_mesh": 0.0, "parting_C13–H14_Å": 1.51, "bonded": "Ru to 3 Ru; C to 1 Ru; H to 1 Ru; C to 3 Ru (×2); O to 1 Ru (×2)"}, "after": {"eV_against_the_top_on_the_structures_mesh": -0.42, "parting_C13–H14_Å": 2.39, "bonded": "Ru to 3 Ru; C to 1 Ru; H to 3 Ru; C to 3 Ru (×2); O to 1 Ru (×2)"}}, "at_the_top": {"bonds_to_the_slab_Å": {"Ru1–Ru(s)": [2.76, 2.78, 2.87], "C13–Ru(s)": [2.12], "H14–Ru(s)": [1.7], "C19–Ru(s)": [2.19, 2.27, 2.27], "O20–Ru(s)": [2.17], "C21–Ru(s)": [2.17, 2.26, 2.27], "O22–Ru(s)": [2.16]}, "own_bonds_Å": {"Ru1–C2": 2.21, "C2–C5": 1.52, "Ru1–C9": 2.25, "Ru1–C11": 2.32, "C9–C11": 1.42, "Ru1–C13": 2.32, "C11–C13": 1.45, "Ru1–C15": 2.33, "C13–C15": 1.45, "Ru1–C17": 2.26, "C9–C17": 1.44, "C15–C17": 1.41, "Ru1–C19": 1.98, "C19–O20": 1.25, "Ru1–C21": 1.99, "C21–O22": 1.25}, "bader_charge_e": -0.83, "bader_charges_e": {"Ru1": 0.72, "C2": -0.12, "C5": 0.03, "C9": -0.1, "C11": -0.09, "C13": -0.23, "C15": -0.09, "C17": -0.1, "C19": 0.42, "O20": -1.06, "C21": 0.41, "O22": -1.05}, "work_function_eV": {"the_layer_alone": 5.69, "with_it": 4.86}, "wavenumbers_cm-1": "885i 73 80 83 102 130 140 152 163 174 209 242 254 275 302 311 321 340 351 364 368 385 418 425 447 461 556 564 587 695 804 812 815 820 873 892 938 970 988 1017 1034 1050 1105 1167 1174 1232 1273 1330 1357 1379 1389 1421 1437 1442 1444 1449 1654 2922 2974 2987 3015 3055 3116 3118 3147 3171", "to_the_nearest_spectators_Å": ["H4–O(l) 2.19", "H16–O(l) 2.68", "H12–O(l) 2.71"], "structure_Å": "Ru1 0.00 0.00 2.29; C2 -0.10 -1.69 3.72; H3 -1.11 -1.61 4.13; H4 -0.05 -2.58 3.09; C5 0.95 -1.75 4.81; H6 1.97 -1.67 4.43; H7 0.88 -2.74 5.30; H8 0.80 -1.00 5.60; C9 -0.71 1.22 4.04; H10 -1.33 0.80 4.82; C11 -1.18 1.90 2.88; H12 -2.22 2.06 2.62; C13 -0.04 2.31 2.08; H14 -0.09 3.68 1.44; C15 1.13 1.95 2.85; H16 2.16 2.16 2.56; C17 0.73 1.26 4.02; H18 1.40 0.87 4.78; C19 1.53 -1.04 1.57; O20 2.51 -1.66 2.01; C21 -1.54 -1.03 1.55; O22 -2.52 -1.64 2.01; Ru(s) -0.01 -1.91 0.14; Ru(s) -1.43 0.43 -0.05; Ru(s) 1.39 0.42 -0.05; Ru(s) -0.02 2.76 0.01; Ru(s) 2.73 -1.95 -0.12; Ru(s) -2.77 -1.94 -0.12; O(l) -0.02 -3.67 1.19; O(l) 4.05 3.43 1.15; O(l) -4.02 3.48 1.17"}}, "notes": ["In RPBE the reactant lies above the free molecule at this structure, so barriers and rates from that state mean little there."], "run_times": ["a search for a fragment's layers with the learned potential PET-MAD (137 atoms): 3,325 s on 16 vCPUs (AMD EPYC).", "anneals by molecular dynamics, and relaxations with a learned potential, and not DFT (108 atoms): 91 s on one shared H100.", "relaxations with a learned potential, and not DFT (108 atoms): 1 s on one shared H100.", "rev-vdW-DF2 relaxation of a slab in our DFT code, 4 runs (108 atoms): 76 to 169 s each on 16 vCPUs (AMD EPYC).", "rev-vdW-DF2 single point on a slab in our DFT code, with a search for lower electronic states, 4 runs (108 to 130 atoms): 48 to 5,840 s each on 16 vCPUs (AMD EPYC, Intel Xeon).", "a search for a fragment's poses with the learned potential PET-MAD (122 atoms): 853 s on 16 vCPUs (AMD EPYC).", "a search for a step's saddles with the learned potential PET-MAD, 2 runs (122 to 130 atoms): 487 to 797 s each on 16 vCPUs (AMD EPYC).", "a search for a fragment's poses among spectators with the learned potential PET-MAD (130 atoms): 1,267 s on 16 vCPUs (AMD EPYC).", "rev-vdW-DF2 search for a saddle and its ends in our DFT code, with the learned potential PET-MAD choosing the steps (130 atoms): 2,105 s on 16 vCPUs (AMD EPYC).", "r²SCAN+rVV10 single point on a slab in our DFT code, with a search for lower electronic states, 2 runs (108 to 130 atoms): 351 to 403 s each on 16 vCPUs (AMD EPYC).", "optB88-vdW single point on a slab in our DFT code, with a search for lower electronic states, 2 runs (108 to 130 atoms): 109 to 111 s each on 16 vCPUs (AMD EPYC).", "RPBE single point on a slab in our DFT code, with a search for lower electronic states, 2 runs (108 to 130 atoms): 74 to 180 s each on 16 vCPUs (AMD EPYC, Intel Xeon).", "rev-vdW-DF2 force constants of an adsorbate by finite differences in our DFT code, 4 runs (130 atoms): 1,429 to 4,454 s each on 16 vCPUs (AMD EPYC, Intel Xeon)."]}